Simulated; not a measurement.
{"material": "amorphous As₂₈Te₆₅Se₇", "nominal_atomic_percent": {"As": 28.0, "Se": 7.0, "Te": 65.0}, "how_its_cells_were_made": "A learned potential (a NEP) cooled 6 melts of about 100 atoms (starting temperature 1200 K) at 0.7 K/ps, under 0.3 GPa, and another, PET-MAD, annealed them. VASP, in r²SCAN+rVV10 without spin, then relaxed each glass's atoms and volume at 0 K. The melts were cooled under a load, which was chosen to bring six trial glasses near their measured densities. So fast a quench leaves more disorder than a real glass has, and the composition may really crystallise or unmix.", "cell": "Number 4 of 6. One cell's values scatter about the glass's.", "atoms_in_the_cell": {"As": 28, "Se": 7, "Te": 65}, "structure": {"method": "A learned potential's quench, last relaxed in r²SCAN+rVV10 by our DFT code.", "cubic_cell_side_angstrom": 15.092, "positions_angstrom": {"As": [[5.28, 5.95, 7.09], [9.34, 2.31, 11.39], [7.82, 7.66, 4.79], [5.4, 7.72, 5.28], [13.75, 4.39, 2.01], [0.83, 0.44, 13.1], [0.82, 6.15, 13.76], [10.85, 10.36, 0.0], [13.28, 14.84, 10.19], [0.28, 4.12, 9.11], [1.01, 3.67, 14.16], [10.72, 9.6, 2.41], [12.11, 12.36, 0.73], [8.1, 10.16, 5.02], [1.39, 11.33, 9.42], [10.93, 14.35, 10.83], [13.73, 12.53, 6.86], [6.02, 5.03, 14.82], [5.97, 2.14, 7.61], [14.04, 6.33, 5.16], [8.92, 5.8, 10.12], [12.58, 0.95, 13.73], [11.52, 13.82, 13.2], [4.55, 11.61, 6.69], [8.55, 8.79, 12.23], [4.59, 3.27, 0.68], [13.76, 6.8, 2.69], [11.64, 6.07, 5.76]], "Se": [[3.3, 2.97, 13.75], [6.15, 1.56, 0.01], [2.71, 13.15, 8.8], [9.79, 4.57, 12.02], [14.11, 11.56, 9.04], [11.85, 2.97, 8.26], [14.51, 0.65, 0.02]], "Te": [[1.74, 3.74, 6.85], [9.83, 13.31, 1.56], [4.92, 9.82, 13.46], [9.22, 2.21, 4.98], [2.59, 6.41, 7.02], [10.05, 14.97, 6.21], [11.64, 3.26, 3.79], [7.84, 11.96, 11.05], [9.42, 2.42, 8.74], [12.57, 8.76, 13.9], [11.14, 12.04, 7.2], [5.94, 3.91, 9.53], [3.59, 0.83, 7.71], [7.98, 10.16, 7.7], [2.56, 0.91, 10.3], [1.36, 9.7, 11.79], [9.43, 7.36, 14.27], [7.6, 8.45, 1.04], [6.91, 12.96, 6.88], [7.0, 10.94, 15.01], [2.72, 13.73, 4.95], [14.73, 0.31, 4.41], [12.64, 4.64, 14.72], [10.83, 2.45, 14.93], [2.05, 7.7, 3.97], [8.59, 7.33, 7.25], [7.54, 1.6, 2.27], [6.71, 2.09, 11.46], [7.18, 14.09, 9.44], [1.14, 12.8, 2.9], [10.76, 11.79, 10.5], [4.52, 6.34, 3.24], [4.12, 6.88, 0.07], [13.21, 2.08, 11.44], [14.33, 3.62, 5.24], [14.75, 13.5, 11.92], [7.39, 5.28, 1.95], [13.05, 10.76, 2.98], [5.63, 10.83, 4.31], [11.21, 12.92, 4.49], [4.83, 14.03, 13.4], [14.93, 10.34, 13.93], [4.92, 9.54, 8.26], [14.17, 6.04, 11.76], [10.45, 7.89, 10.61], [2.3, 3.63, 10.67], [6.77, 14.14, 3.12], [12.44, 0.68, 2.96], [3.08, 6.68, 12.55], [2.06, 9.52, 7.64], [6.83, 7.16, 11.13], [2.34, 13.81, 14.47], [11.39, 8.61, 6.4], [1.39, 8.9, 1.54], [11.14, 7.01, 2.47], [5.44, 3.82, 5.63], [3.01, 11.1, 1.65], [12.13, 5.52, 8.3], [13.94, 9.27, 5.36], [4.5, 0.47, 3.95], [1.25, 3.97, 1.67], [14.04, 0.04, 7.14], [0.73, 6.69, 9.56], [9.23, 14.68, 14.13], [4.79, 11.89, 11.6]]}}, "density": {"method": "The volume that VASP's r²SCAN+rVV10 gave after the learned potential's quench.", "known_error": "It was about 4% under the measured density in 32 chalcogenide glasses and films.", "g_per_cm3": 5.29}, "thermal_conductivity": {"method": "Calculated by the harmonic theory of Allen and Feldman, in r²SCAN+rVV10 without spin, by our plane-wave PAW DFT code. That relaxed the cell's atoms again at its volume, to 0.003 eV/Å, and found its force constants by perturbation theory, at 300 eV and Γ. They were interpolated to 4×4×4 wavevectors. The long-ranged forces of the Born charges are left out in this cell, and the levels there are smeared by 0.05 eV. A mode's diffusivity sums its couplings to the others by the heat flux, and we gave that sum's delta function a Gaussian's standard deviation of 0.28 meV, which is four spacings of the lower half of the modes. The modes have Bose–Einstein statistics, and the structure is frozen at every temperature. Anharmonicity, the long free paths of sound waves, any electrons' heat and a film's interfaces are left out.", "known_error": "It usually reads low, and it failed its check on changes. For about 35 chalcogenide glasses and films at room temperature, it gave a median of about 0.75 of the measured value, and 0.6 to 1.15 for eight in ten. Most bulk selenides read about 0.7, as did Ge₂Sb₂Te₅, the best-measured film, while one laboratory's films and two Te-rich glasses mostly read high. It followed the changes among bulk Ge–Ga–Se glasses, but among like tellurides it did worse than assuming none. Other temperatures are unchecked, and many such glasses soften or crystallise below 600 K.", "at_300_k_w_per_m_k": 0.121, "along_x_y_and_z_at_300_k_w_per_m_k": [0.103, 0.134, 0.127], "by_temperature_w_per_m_k": {"100 K": 0.115, "150 K": 0.119, "200 K": 0.12, "250 K": 0.121, "300 K": 0.121, "400 K": 0.122, "500 K": 0.122, "600 K": 0.122}, "notes_on_the_results": {"cautions": ["Its response to a field was very uneven, or off by over 10% by the program's estimate, so it was run again without the field."]}}, "run_times": ["r²SCAN+rVV10 relaxation, perturbation theory with a field and Allen–Feldman sums in our DFT code (100 atoms): 3,596 s on 16 vCPUs (AMD EPYC).", "r²SCAN+rVV10 relaxation, perturbation theory and Allen–Feldman sums in our DFT code (100 atoms): 2,805 s on 16 vCPUs (AMD EPYC)."]}